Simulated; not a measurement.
{"material": "amorphous Ge₄₄In₁₁Se₂₆Te₁₉", "nominal_atomic_percent": {"Ge": 44.0, "In": 11.0, "Se": 26.0, "Te": 19.0}, "how_its_cells_were_made": "A learned potential (a NEP) cooled 6 melts of about 99 atoms (starting temperature 1200 K) at 0.7 K/ps, under 0.3 GPa, and another, PET-MAD, annealed them. VASP, in r²SCAN+rVV10 without spin, then relaxed each glass's atoms and volume at 0 K. The melts were cooled under a load, which was chosen to bring six trial glasses near their measured densities. So fast a quench leaves more disorder than a real glass has, and the composition may really crystallise or unmix.", "cell": "Number 6 of 6. One cell's values scatter about the glass's.", "atoms_in_the_cell": {"Ge": 44, "In": 12, "Se": 26, "Te": 19}, "structure": {"method": "A learned potential's quench, last relaxed in r²SCAN+rVV10 by our DFT code.", "cubic_cell_side_angstrom": 14.191, "positions_angstrom": {"Ge": [[1.22, 10.87, 4.76], [8.48, 3.6, 2.95], [8.45, 5.13, 6.65], [6.86, 3.47, 7.93], [1.35, 1.24, 1.86], [12.33, 5.02, 8.35], [3.36, 2.02, 8.62], [11.24, 0.52, 5.46], [13.11, 0.98, 2.34], [11.62, 2.02, 0.69], [6.91, 12.2, 0.97], [7.95, 5.7, 13.92], [10.81, 11.36, 3.42], [0.75, 1.01, 5.58], [6.39, 1.63, 9.77], [7.9, 7.16, 8.2], [11.85, 4.36, 4.48], [4.67, 7.58, 11.2], [4.67, 4.61, 1.98], [12.88, 7.78, 5.72], [6.99, 6.99, 10.52], [7.9, 0.41, 12.98], [12.95, 2.0, 4.53], [0.59, 12.85, 6.41], [10.29, 9.99, 1.32], [6.18, 6.91, 3.12], [10.81, 3.95, 2.14], [9.39, 13.68, 4.07], [4.67, 9.57, 3.15], [13.86, 10.12, 14.17], [8.17, 1.78, 4.62], [7.2, 8.06, 13.84], [2.84, 3.05, 1.06], [7.1, 10.94, 10.0], [6.88, 3.96, 1.13], [10.34, 5.86, 0.64], [12.76, 8.29, 11.12], [1.54, 2.84, 7.06], [8.78, 13.63, 8.28], [6.35, 1.76, 0.2], [7.88, 9.93, 1.08], [10.9, 6.26, 6.64], [0.67, 14.03, 10.09], [0.14, 12.61, 13.63]], "In": [[3.89, 13.03, 3.01], [4.63, 4.19, 4.62], [3.19, 6.33, 0.57], [5.05, 3.59, 11.25], [13.36, 8.25, 2.0], [12.78, 4.6, 11.76], [11.77, 13.24, 11.88], [11.06, 10.34, 8.03], [1.54, 10.36, 10.56], [9.37, 10.36, 5.74], [2.41, 7.02, 4.9], [11.83, 1.32, 9.77]], "Se": [[6.81, 12.51, 12.69], [1.94, 12.61, 11.82], [1.14, 4.61, 0.57], [2.58, 1.02, 3.98], [2.04, 12.9, 8.33], [8.29, 5.76, 4.05], [9.52, 11.67, 9.83], [2.03, 4.34, 5.11], [13.22, 10.38, 9.72], [5.07, 6.77, 5.37], [4.88, 8.55, 13.42], [8.3, 8.56, 11.77], [0.76, 8.63, 12.5], [8.59, 1.39, 10.95], [2.06, 13.38, 0.88], [4.63, 11.19, 1.23], [1.81, 2.03, 10.5], [13.37, 2.94, 7.67], [8.09, 12.72, 5.91], [10.84, 4.15, 10.03], [13.58, 6.17, 3.94], [12.3, 6.41, 13.59], [5.99, 2.28, 5.88], [10.63, 7.74, 2.2], [7.52, 4.87, 11.61], [12.74, 9.79, 4.23]], "Te": [[4.06, 11.28, 5.22], [6.99, 9.51, 7.48], [2.11, 8.34, 2.34], [3.85, 9.28, 9.45], [9.82, 2.34, 6.75], [11.39, 10.31, 13.15], [6.07, 13.35, 8.77], [13.02, 12.59, 2.43], [10.01, 14.1, 0.29], [0.05, 6.11, 9.8], [4.02, 1.72, 13.19], [3.1, 5.66, 11.93], [5.94, 0.82, 2.6], [13.31, 2.08, 12.85], [4.48, 4.63, 8.52], [12.27, 13.18, 7.36], [1.18, 8.82, 6.67], [10.39, 7.63, 8.98], [7.46, 9.33, 3.62]]}}, "density": {"method": "The volume that VASP's r²SCAN+rVV10 gave after the learned potential's quench.", "known_error": "It was about 4% under the measured density in 32 chalcogenide glasses and films.", "g_per_cm3": 5.26}, "thermal_conductivity": {"method": "Calculated by the harmonic theory of Allen and Feldman, in r²SCAN+rVV10 without spin, by our plane-wave PAW DFT code. That relaxed the cell's atoms again at its volume, to 0.003 eV/Å, and found its force constants by perturbation theory, at 300 eV and Γ. They were interpolated to 4×4×4 wavevectors. The long-ranged forces of the Born charges are left out in this cell, where the filled and empty levels at that k-point, which may be a defect's, lie within 0.5 eV, and the levels there are smeared by 0.05 eV. A mode's diffusivity sums its couplings to the others by the heat flux, and we gave that sum's delta function a Gaussian's standard deviation of 0.38 meV, which is four spacings of the lower half of the modes. The modes have Bose–Einstein statistics, and the structure is frozen at every temperature. Anharmonicity, the long free paths of sound waves, any electrons' heat and a film's interfaces are left out.", "known_error": "It usually reads low, and it failed its check on changes. For about 35 chalcogenide glasses and films at room temperature, it gave a median of about 0.75 of the measured value, and 0.6 to 1.15 for eight in ten. Most bulk selenides read about 0.7, as did Ge₂Sb₂Te₅, the best-measured film, while one laboratory's films and two Te-rich glasses mostly read high. It followed the changes among bulk Ge–Ga–Se glasses, but among like tellurides it did worse than assuming none. Other temperatures are unchecked, and many such glasses soften or crystallise below 600 K.", "at_300_k_w_per_m_k": 0.194, "along_x_y_and_z_at_300_k_w_per_m_k": [0.188, 0.207, 0.187], "by_temperature_w_per_m_k": {"100 K": 0.175, "150 K": 0.186, "200 K": 0.191, "250 K": 0.193, "300 K": 0.194, "400 K": 0.195, "500 K": 0.196, "600 K": 0.196}}, "run_times": ["r²SCAN+rVV10 relaxation, perturbation theory and Allen–Feldman sums in our DFT code (101 atoms): 996 s on 16 vCPUs (AMD EPYC)."]}